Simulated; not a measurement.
{"formula": "La2CuMnS5", "space_group": "Cmc2_1", "property": "plasma frequency and Fermi velocity", "method": {"name": "r²SCAN", "program": "The DFT code and BoltzTraP2 26.3.1", "known_error": "In our tests on 28 metals, its plasma frequencies missed the measured ones by 13% in the median and were mostly too high, most of all in the magnets Fe and FeSn, at 1.7 and 2.6 times the measured."}, "notes": ["BoltzTraP2 interpolated the bands from 283 irreducible k-points. The sums over the Fermi surface are at 300 K, without spin–orbit coupling. The plasma frequency is Drude's, unscreened. All electrons are taken to have one mean free path λ, which isn't calculated. Correlations that make electrons heavier are left out.", "These are the figures of the magnetic order that is given, and can change much with that order.", "The remaining notes are on the crystal's structure and ground state.", "Without a U, r²SCAN can turn an insulating sulfide or selenide with moments into a metal, as r²SCAN did GaV₄S₈ in our tests, though most such metals had no gap in HSE06 either.", "r²SCAN can give a metal moments that are too large, or that the real one lacks, and can choose the wrong order."], "values": {"plasma_frequency_eV": 0.91, "rms_fermi_velocity_1e5_m_per_s": 1.39, "resistivity_times_mean_free_path_1e-16_ohm_m2": 88.9, "lowest_plasma_frequency_eV": 0.54, "highest_plasma_frequency_eV": 1.05, "resistivity_times_mean_free_path_along_best_axis_1e-16_ohm_m2": 68.0, "resistivity_times_mean_free_path_along_worst_axis_1e-16_ohm_m2": 192, "spin_polarisation_of_current_percent": 99}, "structure": {"cell": {"a": 3.935, "b": 16.608, "c": 11.478}, "sites": [["La", "4a", 0, 0.1156, 0], ["La", "4a", 0, 0.1289, 0.3886], ["Cu", "4a", 0, 0.4358, 0.2461], ["Mn", "4a", 0, 0.2002, 0.6807], ["S", "4a", 0, 0.0585, 0.648], ["S", "4a", 0, 0.2885, 0.0355], ["S", "4a", 0, 0.3062, 0.3359], ["S", "4a", 0, 0.3495, 0.691], ["S", "4a", 0, 0.4982, 0.9203]], "relaxed_in": "r²SCAN", "starting_structure": "a calculated one from the Alexandria database"}, "ground_state": {"method": "r²SCAN", "program": "dft", "energy_above_hull_meV_per_atom": 43, "magnetic_order": "ferromagnetic"}, "notes_on_the_results": {"notes": ["The plasma frequency is 1.05 eV along a, 1.05 along c and 0.54 along b, with a root mean square of 0.91.", "The resistivity times λ is 68.0 × 10⁻¹⁶ Ω m² along c, 72.3 along a and 192 along b, with a harmonic mean of 88.9.", "The mean plasma frequency is 0.91 eV for the majority spin and 0.06 eV for the minority spin, which add in squares. In these sums the two spins have 0.34 and 0.00 states per eV and atom. With one relaxation time, the current's spin polarisation is 99%, in favour of the majority spin."]}, "run_times": {"this_property": ["r²SCAN single point with band energies, 5 runs (18 atoms, 320 k-points, spin-polarised): from 86 s (bands at 50 k-points) to 3.6 min (bands at 320 k-points) on 16 vCPUs (AMD EPYC), summing to 13 min.", "BoltzTraP2, band interpolation and Boltzmann transport, 3 runs (18 atoms, 11 bands): from 4 s (133 irreducible k-points) to 5 s (50 irreducible k-points) on 4 vCPUs, summing to 13 s.", "Together these used 3.5 vCPU-hours."]}}